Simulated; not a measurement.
{"formula": "Zr4C3N", "space_group": "Pm-3m", "property": "electric field gradients and quadrupole couplings", "method": {"name": "r²SCAN", "program": "dft", "known_error": "In our tests on 74 crystals, 83 quadrupole couplings of various elements lay typically 10% from the measured ones, and within 25% four times in five, though small ones can be far off."}, "notes": ["The gradients are for atoms at rest. Vzz is the tensor's principal value of largest size. A coupling is the size of eQVzz/h, for the isotope's tabulated quadrupole moment Q (Stone, IAEA, INDC(NDS)-0833, 2021). A site's number counts its element's sites in the structure's order."], "caution": "Some of these results are doubtful; see the notes after them.", "structure": {"cell": {"a": 4.68}, "sites": [["Zr", "1a", 0, 0, 0], ["Zr", "3c", 0, 0.5, 0.5], ["C", "3d", 0.5, 0, 0], ["N", "1b", 0.5, 0.5, 0.5]], "relaxed_in": "r²SCAN", "starting_structure": "a calculated one from the Alexandria database"}, "values": {"sites": {"Zr1": {"Vzz_1e21_V_per_m2": 0.0}, "Zr2": {"Vzz_1e21_V_per_m2": 8.05, "asymmetry": 0.0, "Vzz_axis": "along ⟨100⟩ (towards a neighbouring N)", "isotope": "91Zr", "quadrupole_coupling_size_MHz": 34.3, "highest_NQR_line_MHz": 10.3}, "C": {"Vzz_1e21_V_per_m2": -0.23, "asymmetry": 0.0}, "N": {"Vzz_1e21_V_per_m2": 0.0}}}, "ground_state": {"method": "r²SCAN", "program": "dft", "energy_above_hull_meV_per_atom": 0, "magnetic_order": "none"}, "notes_on_the_results": {"notes": ["At C, a coarser mesh of k-points may change the gradient by up to a quarter, or by 0.04 × 10²¹ V/m² where it is small."]}, "run_times": {"this_property": ["r²SCAN single point with electric field gradients, 2 runs (8 atoms): 7 s (2,048 k-points) and 11 s (4,000 k-points) on 4 vCPUs (AMD EPYC)."]}}